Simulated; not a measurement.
{"material": "amorphous Fe₇₀Co₁₈B₁₂", "nominal_atomic_percent": {"B": 12.0, "Co": 18.0, "Fe": 70.0}, "how_its_cells_were_made": "The learned potential PET-OMat-S 1.0 cooled 4 melts of about 100 atoms (starting temperature 2600 to 2800 K) at 71 to 78 K/ps, with its pressure corrected to DFT's, to 45% of their starting temperature, and then to 300 K in a few ps. VASP, in r²SCAN at one k-point, with collinear spin from a ferromagnetic start, then relaxed each glass's atoms and volume at 0 K. So fast a quench leaves more disorder than a real glass has, and the composition may really crystallise or unmix.", "cell": "Number 4 of 4. One cell's values scatter about the glass's.", "atoms_in_the_cell": {"B": 12, "Co": 18, "Fe": 70}, "structure": {"method": "A learned potential's quench, relaxed in r²SCAN by VASP.", "cubic_cell_side_angstrom": 10.327, "positions_angstrom": {"B": [[8.97, 4.1, 0.29], [4.68, 8.21, 3.18], [5.54, 8.8, 0.14], [4.99, 8.05, 6.31], [5.22, 1.29, 5.92], [9.98, 5.67, 3.0], [5.75, 5.5, 2.59], [8.05, 5.53, 6.79], [6.0, 5.45, 9.18], [7.88, 7.52, 1.49], [2.93, 0.31, 7.93], [2.83, 4.94, 1.39]], "Co": [[2.57, 2.84, 4.69], [9.72, 10.24, 1.15], [0.42, 8.16, 6.92], [2.29, 2.55, 7.36], [6.63, 5.05, 5.4], [3.57, 8.07, 0.74], [1.8, 4.64, 8.21], [2.73, 8.64, 2.84], [1.0, 0.2, 7.02], [0.24, 1.72, 2.5], [6.92, 8.76, 6.22], [2.06, 1.45, 9.44], [8.58, 7.4, 7.8], [6.72, 9.16, 8.75], [6.45, 1.09, 2.71], [1.45, 6.63, 2.23], [3.9, 6.38, 2.54], [4.43, 5.97, 6.37]], "Fe": [[6.75, 3.66, 3.09], [6.86, 7.15, 9.97], [0.67, 6.71, 4.66], [8.74, 2.42, 4.08], [8.48, 3.5, 6.92], [7.73, 6.11, 3.06], [8.4, 0.54, 9.6], [4.11, 4.83, 8.33], [5.74, 7.03, 4.52], [8.87, 4.72, 4.78], [0.34, 10.05, 9.32], [2.27, 6.7, 7.39], [4.81, 9.88, 1.92], [0.66, 1.1, 4.76], [7.03, 4.92, 0.91], [0.51, 3.74, 3.82], [8.12, 5.3, 8.91], [8.04, 2.02, 1.32], [6.86, 0.38, 4.99], [7.93, 2.86, 9.32], [8.34, 7.08, 5.32], [5.63, 3.36, 9.94], [5.87, 7.43, 1.74], [4.65, 9.59, 4.72], [4.59, 4.68, 4.31], [9.0, 4.01, 2.29], [4.02, 9.97, 9.59], [4.66, 5.67, 0.39], [8.91, 1.15, 6.0], [2.72, 0.67, 3.4], [2.38, 4.88, 3.41], [4.43, 1.9, 8.34], [6.67, 2.72, 5.3], [4.16, 1.65, 0.9], [7.02, 8.73, 3.5], [0.25, 6.73, 9.06], [8.69, 0.2, 3.22], [3.16, 8.81, 6.87], [4.42, 3.27, 6.23], [3.25, 7.17, 4.72], [2.12, 8.59, 9.0], [10.17, 4.09, 8.94], [0.75, 4.47, 1.19], [6.39, 6.7, 7.37], [0.87, 8.26, 0.75], [0.37, 3.17, 6.15], [2.98, 3.57, 10.09], [2.29, 4.85, 5.84], [8.92, 8.37, 10.01], [9.4, 6.18, 0.89], [9.42, 7.85, 2.86], [9.91, 1.78, 8.11], [5.11, 10.04, 7.29], [0.66, 9.6, 3.02], [0.01, 2.17, 0.2], [3.19, 0.86, 5.9], [6.29, 4.11, 7.58], [6.06, 0.8, 10.05], [1.77, 9.15, 5.06], [10.17, 5.61, 6.83], [4.68, 1.99, 3.88], [7.34, 9.55, 1.14], [4.51, 7.49, 8.73], [2.1, 0.11, 1.03], [6.91, 1.43, 7.52], [2.29, 2.72, 1.99], [2.4, 6.23, 10.05], [8.87, 9.69, 7.54], [4.58, 3.83, 1.98], [9.47, 9.19, 5.1]]}}, "density": {"method": "The volume that VASP's r²SCAN gave after the learned potential's quench.", "known_error": "Against 31 measured amorphous metals it was 3% high on average, and its root-mean-square error in a change was 9%.", "g_per_cm3": 7.69}}